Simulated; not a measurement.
{"material": "amorphous SiO₂/largely crystalline HfO₂ with an oxide layer of 75% Rb and 25% Ga", "family": "dipole layers between amorphous silica and largely crystalline hafnia", "design": {"dopant": "Ga", "codopant": "Rb", "share": 75}, "added_cations_1e14_per_cm2": {"Ga": 1.81, "Rb": 5.44}, "method": "Learned potentials made this structure. NEP89 quenched the two films, and PET-MAD relaxed them, and then, with every mass set to 25 u, melted the middle of the stack at 5000 K, held it at 3200 K for 4.5 ps, cooled it to 1400 K in 9 ps and then to 100 K, and relaxed it. r²SCAN at 500 eV (PAW, Γ point, dipole correction) then relaxed it for up to 12 steps, towards 0.12 eV/Å. Atoms tagged 0 stayed where the potentials put them, and those tagged 2 moved as one body. The undoped stacks' and crystalline oxides' values were calculated beforehand in the DFT code, with the same PAW files. A threshold shift is the vacuum step of a blank, which is the same stack with a layer of HfO₂, less this stack's.", "check_against_measurements": "This method missed its check: for six elements, differences between mean shifts were 0.32 V off, where 0.25 was allowed and predicting no change gives 0.44. That supports a large change's direction, and not its size. The other quantities are unchecked. No measured shift was compared for Ga. No measured shift was compared for Rb.", "limits": "There is no silicon channel, gate metal or fixed charge, and the layer was put at the interface by hand. The potentials have no explicit long-range electrostatics. PET-MAD's energies favour large dipoles more than r²SCAN's do, so it probably exaggerates differences between layers. The slab's free faces can set its gap. The melt's height is fixed by an assumed volume for each oxide, which the added thickness mostly repeats.", "note": "This is one small glass. Its step scatters from glass to glass by 0.6 to 1.2 V, depending on the layer, so only the mean of many is a prediction. A state's shares are as the DFT code divides it among the atoms, and another division would give other shares.", "zero_of_the_shifts": "The blank only adds HfO₂ to HfO₂, which should shift nothing, yet its vacuum step lies 0.26 ± 0.05 V from that of the stack with no layer, for an unknown cause. So the zero of these shifts is unsure by about that much, and those from the blank were mostly more negative than the measured ones.", "threshold_shift_of_all_cells_V": {"mean": -1.394, "standard_error": 0.114, "cells": 125, "mean_from_the_stack_with_no_layer": -1.127}, "r2SCAN": {"vacuum_step_hafnia_less_silica_eV": 0.459, "slab_gap_eV": 3.324, "highest_filled_state_shares": {"O": 0.94, "Si": 0.0, "Hf": 0.03, "Ga": 0.01, "Rb": 0.02}, "lowest_empty_state_shares": {"O": 0.66, "Si": 0.2, "Hf": 0.01, "Ga": 0.01, "Rb": 0.13}, "threshold_shift_V": -2.085, "largest_force_left_eV_per_angstrom": 0.103, "dopants": {"Ga": {"effective_coordination_number": 3.38, "oxygen_bond_angstrom": 1.826, "share_of_its_oxygens_on_Si": 0.0, "share_of_its_oxygens_on_Hf": 1.0}, "Rb": {"effective_coordination_number": 5.25, "oxygen_bond_angstrom": 2.895, "share_of_its_oxygens_on_Si": 0.43, "share_of_its_oxygens_on_Hf": 0.61}}, "Si_O_Si_bridges": 48, "oxygens_on_one_Si": 1, "O_O_bonds": 0}, "structure_from_the_learned_potentials": {"cell_angstrom": [10.5, 10.5, 29.0], "elements": "O Si O O O O O O O O O O O Si Si Si O O Si Si O O O O Si Si O Si Si O Si O Si O O O O Si O Si Si O O O Si O O O O O Si O O O O O O O Si O Si O Si O O Si Si Si Si O O O O Hf O O O Hf O O O Hf O O Hf O O Hf Hf O O Hf O O O O Hf O O O O Hf Hf O Hf O Hf Hf O Hf O O O Hf O O Hf O O Hf O O O Hf Hf O Hf O O O O Hf Hf O O Hf O O O O O Hf O O Ga O Rb Ga O O Rb Rb Rb O Rb O O Rb", "tags": "10011000111011110011001000001110011011000111110101101001111000011100110012112122211122112221111112212122222121121222112122112111221221122111222111111111111111", "positions_angstrom": [[7.426, 8.826, 11.751], [8.002, 7.991, 5.939], [7.133, 3.147, 7.31], [7.932, 6.482, 9.316], [1.078, 5.368, 10.326], [8.863, 3.274, 5.402], [6.727, 7.056, 5.552], [1.797, 2.548, 8.389], [9.88, 6.942, 11.638], [4.386, 5.538, 12.566], [3.194, 6.733, 10.658], [3.029, 1.208, 6.475], [10.336, 9.712, 11.863], [6.4, 10.028, 11.567], [9.921, 3.07, 11.739], [3.188, 6.655, 12.266], [7.755, 9.486, 5.278], [6.931, 1.698, 5.053], [4.851, 4.58, 11.262], [3.507, 9.531, 11.978], [6.109, 5.636, 7.685], [7.339, 0.576, 7.414], [10.247, 3.143, 10.172], [2.779, 5.827, 8.291], [5.842, 5.8, 6.098], [6.678, 1.872, 8.18], [9.803, 2.257, 7.858], [6.895, 0.259, 5.855], [4.794, 9.139, 9.364], [1.745, 6.12, 12.775], [0.465, 5.798, 11.775], [10.271, 7.116, 8.07], [10.006, 3.238, 6.54], [2.277, 0.088, 12.175], [5.674, 3.277, 11.789], [5.298, 10.439, 5.857], [5.899, 5.399, 10.362], [6.984, 2.398, 11.304], [10.113, 4.796, 6.985], [2.876, 5.554, 6.691], [8.895, 7.682, 8.729], [7.052, 2.217, 9.714], [8.3, 3.11, 11.923], [5.93, 10.112, 10.007], [9.178, 8.532, 11.734], [0.234, 1.79, 12.332], [8.03, 8.326, 7.524], [3.519, 4.222, 10.393], [1.516, 6.285, 6.106], [9.045, 0.28, 15.274], [0.767, 0.435, 11.54], [4.183, 9.732, 8.023], [6.995, 0.963, 12.03], [0.881, 2.665, 5.89], [4.234, 6.1, 5.968], [9.162, 8.639, 9.988], [3.345, 8.144, 12.863], [3.557, 9.204, 10.412], [2.6, 5.475, 9.82], [3.01, 3.944, 6.498], [10.464, 6.344, 6.646], [6.355, 4.455, 5.283], [4.367, 0.51, 7.061], [10.343, 4.456, 12.466], [0.732, 0.788, 9.939], [6.347, 6.336, 9.105], [2.219, 2.569, 6.809], [7.271, 3.165, 5.697], [0.384, 2.136, 9.079], [5.45, 7.683, 9.18], [9.401, 7.14, 5.64], [5.075, 1.674, 7.963], [7.48, 7.3, 20.306], [9.165, 10.085, 23.519], [3.976, 2.051, 20.3], [9.298, 9.986, 18.003], [5.665, 8.621, 22.125], [9.323, 5.911, 19.819], [2.165, 0.844, 21.939], [2.166, 3.37, 22.127], [7.416, 0.878, 23.894], [8.997, 8.699, 15.336], [4.992, 10.008, 12.457], [9.078, 7.223, 18.208], [7.414, 7.503, 22.415], [3.914, 6.129, 23.886], [8.666, 6.511, 15.387], [3.882, 3.038, 18.136], [2.166, 10.086, 23.52], [3.916, 8.937, 23.946], [9.163, 0.839, 21.936], [5.518, 0.678, 19.909], [3.99, 9.975, 19.686], [7.228, 10.017, 19.61], [2.218, 1.911, 18.373], [5.96, 7.201, 18.182], [7.132, 3.228, 18.607], [3.916, 0.879, 23.89], [2.166, 8.619, 22.128], [5.283, 4.397, 18.793], [5.666, 6.095, 21.934], [2.062, 6.043, 19.74], [3.915, 2.254, 22.42], [9.165, 3.364, 22.13], [5.665, 4.838, 23.516], [7.412, 3.689, 23.945], [3.914, 7.505, 22.417], [0.615, 3.26, 18.578], [7.414, 8.937, 23.942], [7.513, 8.471, 18.327], [3.926, 6.784, 20.24], [0.417, 3.686, 23.945], [0.441, 4.724, 20.144], [5.666, 10.088, 23.519], [9.167, 8.616, 22.127], [0.413, 6.127, 23.895], [9.122, 0.608, 19.808], [1.874, 9.935, 17.982], [9.169, 6.088, 21.934], [2.171, 0.432, 19.722], [2.16, 6.093, 21.936], [3.916, 3.688, 23.945], [0.403, 7.302, 20.231], [0.481, 8.6, 18.268], [0.415, 7.499, 22.42], [2.366, 4.446, 18.467], [5.81, 6.078, 19.804], [7.601, 4.795, 19.773], [0.416, 8.936, 23.947], [7.415, 6.13, 23.886], [5.675, 1.785, 18.182], [2.165, 4.837, 23.518], [7.414, 2.251, 22.42], [0.249, 2.453, 16.714], [7.36, 2.007, 20.347], [0.416, 2.251, 22.419], [5.665, 3.371, 22.125], [0.221, 8.436, 16.228], [9.813, 4.806, 17.971], [0.27, 1.996, 20.164], [5.668, 0.845, 21.938], [9.165, 4.836, 23.519], [0.413, 0.876, 23.891], [7.368, 4.107, 16.794], [8.618, 5.438, 16.767], [1.883, 7.123, 18.109], [5.25, 5.548, 15.946], [9.55, 1.082, 16.78], [7.253, 8.866, 16.408], [8.767, 1.985, 18.271], [6.409, 1.491, 15.274], [7.635, 5.887, 12.984], [2.073, 1.233, 15.275], [0.344, 9.951, 20.019], [1.204, 5.763, 15.774], [4.001, 3.12, 16.248], [9.043, 8.371, 13.411], [3.979, 8.704, 17.163]]}, "structure_after_r2SCAN": {"cell_angstrom": [10.5, 10.5, 29.0], "elements": "O Si O O O O O O O O O O O Si Si Si O O Si Si O O O O Si Si O Si Si O Si O Si O O O O Si O Si Si O O O Si O O O O O Si O O O O O O O Si O Si O Si O O Si Si Si Si O O O O Hf O O O Hf O O O Hf O O Hf O O Hf Hf O O Hf O O O O Hf O O O O Hf Hf O Hf O Hf Hf O Hf O O O Hf O O Hf O O Hf O O O Hf Hf O Hf O O O O Hf Hf O O Hf O O O O O Hf O O Ga O Rb Ga O O Rb Rb Rb O Rb O O Rb", "tags": "10011000111011110011001000001110011011000111110101101001111000011100110012112122211122112221111112212122222121121222112122112111221221122111222111111111111111", "positions_angstrom": [[7.415, 8.842, 11.732], [8.002, 7.991, 5.939], [7.133, 3.147, 7.31], [7.936, 6.474, 9.291], [1.094, 5.338, 10.311], [8.863, 3.274, 5.402], [6.727, 7.056, 5.552], [1.797, 2.548, 8.389], [9.87, 6.892, 11.531], [4.371, 5.523, 12.558], [3.198, 6.725, 10.66], [3.029, 1.208, 6.475], [10.295, 9.665, 11.887], [6.393, 10.04, 11.562], [9.922, 3.055, 11.735], [3.18, 6.653, 12.269], [7.755, 9.486, 5.278], [6.931, 1.698, 5.053], [4.847, 4.581, 11.252], [3.499, 9.528, 11.972], [6.109, 5.636, 7.685], [7.339, 0.576, 7.414], [10.266, 3.133, 10.167], [2.779, 5.827, 8.291], [5.842, 5.8, 6.098], [6.678, 1.872, 8.18], [9.803, 2.257, 7.858], [6.895, 0.259, 5.855], [4.801, 9.142, 9.367], [1.726, 6.138, 12.756], [0.463, 5.777, 11.754], [10.271, 7.116, 8.07], [10.006, 3.238, 6.54], [2.243, 0.052, 12.145], [5.675, 3.282, 11.767], [5.298, 10.439, 5.857], [5.89, 5.411, 10.353], [6.984, 2.404, 11.3], [10.113, 4.796, 6.985], [2.876, 5.554, 6.691], [8.895, 7.682, 8.729], [7.052, 2.22, 9.703], [8.302, 3.128, 11.883], [5.924, 10.13, 9.997], [9.15, 8.469, 11.74], [0.18, 1.744, 12.315], [8.03, 8.326, 7.524], [3.535, 4.211, 10.365], [1.516, 6.285, 6.106], [8.888, -0.055, 15.249], [0.721, 0.388, 11.543], [4.183, 9.732, 8.023], [7.0, 0.97, 12.012], [0.881, 2.665, 5.89], [4.234, 6.1, 5.968], [9.138, 8.644, 9.978], [3.362, 8.141, 12.859], [3.566, 9.181, 10.408], [2.61, 5.467, 9.823], [3.01, 3.944, 6.498], [10.464, 6.344, 6.646], [6.355, 4.455, 5.283], [4.367, 0.51, 7.061], [10.377, 4.426, 12.456], [0.696, 0.757, 9.933], [6.349, 6.342, 9.106], [2.219, 2.569, 6.809], [7.271, 3.165, 5.697], [0.384, 2.117, 9.085], [5.464, 7.694, 9.153], [9.401, 7.14, 5.64], [5.075, 1.674, 7.963], [7.341, 6.926, 20.249], [9.024, 9.691, 23.476], [3.831, 1.662, 20.245], [9.166, 9.62, 17.962], [5.524, 8.228, 22.083], [9.191, 5.531, 19.779], [2.024, 0.451, 21.896], [2.025, 2.976, 22.085], [7.275, 0.485, 23.852], [8.886, 8.376, 15.335], [4.978, 10.031, 12.436], [8.937, 6.844, 18.144], [7.273, 7.109, 22.373], [3.772, 5.736, 23.844], [8.59, 6.172, 15.342], [3.747, 2.643, 18.118], [2.025, 9.693, 23.478], [3.775, 8.544, 23.904], [9.022, 0.445, 21.893], [5.393, 0.296, 19.875], [3.867, 9.598, 19.636], [7.094, 9.644, 19.564], [2.077, 1.524, 18.332], [5.846, 6.782, 18.118], [6.992, 2.863, 18.571], [3.774, 0.485, 23.848], [2.025, 8.226, 22.085], [5.146, 4.016, 18.752], [5.525, 5.702, 21.891], [1.926, 5.659, 19.698], [3.774, 1.86, 22.377], [9.024, 2.971, 22.088], [5.524, 4.445, 23.473], [7.271, 3.295, 23.903], [3.773, 7.112, 22.374], [0.487, 2.884, 18.537], [7.273, 8.543, 23.9], [7.369, 8.083, 18.301], [3.788, 6.4, 20.177], [0.276, 3.292, 23.903], [0.3, 4.336, 20.101], [5.525, 9.694, 23.476], [9.026, 8.222, 22.085], [0.272, 5.733, 23.853], [8.99, 0.239, 19.778], [1.762, 9.542, 17.968], [9.028, 5.695, 21.892], [2.046, 0.059, 19.702], [2.018, 5.7, 21.894], [3.775, 3.295, 23.902], [0.26, 6.92, 20.175], [0.353, 8.23, 18.256], [0.274, 7.106, 22.378], [2.244, 4.064, 18.437], [5.673, 5.693, 19.766], [7.47, 4.423, 19.724], [0.275, 8.542, 23.904], [7.274, 5.736, 23.844], [5.542, 1.408, 18.147], [2.024, 4.444, 23.476], [7.273, 1.858, 22.378], [0.122, 2.08, 16.663], [7.217, 1.638, 20.296], [0.275, 1.857, 22.377], [5.524, 2.978, 22.082], [0.114, 8.124, 16.192], [9.706, 4.448, 17.91], [0.131, 1.616, 20.116], [5.527, 0.452, 21.896], [9.024, 4.443, 23.476], [0.272, 0.483, 23.848], [7.245, 3.753, 16.758], [8.491, 5.088, 16.726], [1.733, 6.734, 18.06], [5.093, 5.12, 15.929], [9.405, 0.731, 16.758], [7.12, 8.502, 16.375], [8.634, 1.628, 18.234], [6.224, 1.058, 15.342], [7.58, 5.795, 12.96], [1.973, 0.636, 15.502], [0.204, 9.569, 19.985], [1.062, 5.395, 15.748], [3.863, 2.69, 16.225], [8.989, 8.162, 13.373], [3.849, 8.267, 17.171]]}, "run_times": ["melt and quench of 2 cells with the learned potential PET-MAD, 64 runs (158 atoms): 2,617 to 5,335 s each on 4 vCPUs (AMD EPYC, Intel Xeon).", "r²SCAN relaxation, 125 runs (158 atoms): 124 to 1,173 s each on 16 vCPUs (AMD EPYC, Intel Xeon).", "HSE06 single point, 4 runs (158 atoms): 615 to 832 s each on 16 vCPUs (Intel Xeon)."]}